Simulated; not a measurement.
{"formula": "Cd3SiO5", "space_group": "P4/nmm", "property": "point defect", "of": {"defect": "Li on Cd's site", "site": ["Cd", "4d", 0, 0, 0]}, "method": {"name": "DD-RSH-CAM supercell at one k-point, with the atoms held where r²SCAN left them after a search in PBEsol, and corrected for its size", "program": "VASP 6.6.1, with our DFT code for the band gap and the permittivities, and pydefect 0.10.1 for the correction", "known_error": "Four deep acceptors' levels were 0.4 to 1.2 eV deeper than measured."}, "notes": ["VASP then ran DD-RSH-CAM on four of the defect's structures and on the perfect cell, with the atoms held. Those are the states that were stable in r²SCAN or might become so, and the hybrid hasn't tested any other charge. The valence-band top is the perfect cell's highest level, moved by r²SCAN's step from its k-point to the true top, and the gap of 3.7 eV is DD-RSH-CAM's by our DFT code. DD-RSH-CAM's share of exact exchange falls from 100% at short range to 25% at long range, which is the inverse of the crystal's electronic permittivity, and is half way between at 0.3 Å.", "This Li has no valence electron left to give once the defect's charge is −1, so at +1 the further holes are on the host's atoms. Only the nearest neighbours are listed, so longer bonds may be left out.", "The remaining notes are on the crystal's structure and ground state.", "The gap of an oxide of Zn, Cd, In or tetravalent Sn in r²SCAN is often half the real one."], "caution": "Some of these results are doubtful; see the notes after them.", "values": {"host_band_gap_eV": 3.73, "stable_charges": [1, 0, -1], "further_charges_may_be_stable": true, "transition_levels": [{"charges": "+1/0", "above_valence_band_eV": 0.69, "below_conduction_band_eV": 3.04}, {"charges": "0/-1", "above_valence_band_eV": 2.09, "below_conduction_band_eV": 1.64}]}, "structure": {"origin_choice": 2, "cell": {"a": 6.827, "c": 4.997}, "sites": [["Cd", "2c", 0.25, 0.25, 0.4647], ["Cd", "4d", 0, 0, 0], ["Si", "2b", 0.75, 0.25, 0.5], ["O", "2c", 0.25, 0.25, 0.8938], ["O", "8i", 0.25, 0.5607, 0.3008]], "relaxed_in": "r²SCAN", "starting_structure": "a calculated one from the Materials Project"}, "ground_state": {"method": "r²SCAN", "program": "our DFT code", "energy_above_hull_meV_per_atom": 1, "magnetic_order": "none"}, "notes_on_the_results": {"notes": ["Charges from +3 to −1 were calculated, in a supercell of 72 atoms whose images lie 10.0 Å apart. There, at one mean-value k-point, away from Γ, VASP relaxed 18 defect structures with PBEsol, and then, with r²SCAN, the best at each charge that the defect held. A relaxation stops, often at its first step in the second functional, once it is predicted to gain under 4 meV more in the first or 8 meV in the second, and that gain is counted. One that runs out of steps may have up to 50 meV left. The size correction (after Kumagai and Oba) uses a static permittivity of 9.4 to 19.2 by axis. Of two sites it is on the one that is lowest at a charge of −1, by 0.04 eV in PBEsol. Its other charges were started only there, and on another site its levels may differ.", "As the Fermi level rises through the gap, the defect's charge goes from +1 to 0, then −1. (+1/0) lies 0.69 eV above the valence-band top and 3.04 eV below the conduction-band bottom. (0/−1) lies 2.09 eV above the valence-band top and 1.64 eV below the conduction-band bottom.", "Counting from the valence-band top, the study from r²SCAN's energies, in HSE06's gap of 2.5 eV, has (0/−1) at 0.97 eV. That puts (0/−1) 1.55 eV below HSE06's conduction-band bottom. That study's energy at a charge of 0 isn't plain r²SCAN's, whose self-interaction tends to spread a carrier. The trapped hole's energy is taken from its orbital, as calculated in the same structure without that carrier.", "At a charge of −1, it has 5 O at 2.18 to 2.38 Å, where Cd had 6 O at 2.31 to 2.47 Å (of which 1 O is now 2.97 Å away). At a charge of 0, with one unpaired electron and 94% of the atoms' spin on one O, it has 5 O at 2.11 to 2.46 Å, where Cd had 6 O at 2.31 to 2.47 Å (of which 1 O is now 3.41 Å away), and lies 0.5 Å off the site. At a charge of +1, it has 5 O at 2.00 to 2.25 Å, where Cd had 6 O at 2.31 to 2.47 Å (of which 1 O is now 2.87 Å away), and lies 0.5 Å off the site, and one O atom has moved 1.8 Å off its site, and two O have formed a bond of 1.52 Å.", "At a charge of +1, DD-RSH-CAM leaves a force of 1.8 eV/Å, net of any in the perfect cell, on an atom, so that state might gain up to some tenths of an eV by relaxing. With self-interaction taken out, the study in r²SCAN traps a hole 0.97 eV from the valence-band top, at a charge of 0. Methods can differ by half an eV or more on such a carrier, even on one structure.", "No starting structure put a second hole into the first one's distortion, so a state with two may lie lower than any here, which would deepen its level or add one.", "In the study in r²SCAN, the last hole at a charge of +1 is bound hardly more deeply, if at all, than one that traps itself in the perfect crystal, which gains 0.40 eV with its self-interaction avoided. So it may belong or pass to the host, and that charge may not be stable. In our tests on nine oxides of Zn, Cd or main-group metals, DD-RSH-CAM's gap was always wider than the measured one, by 0.7 eV on average. So this gap may be too wide, and levels may lie nearer one edge or both than is given."]}, "run_times": {"this_property": ["Our DFT code, r²SCAN DFPT permittivity and Born charges with their ground state (18 atoms, 72 k-points, further k-points of its own for the field's response): 41 s on 16 vCPUs (AMD EPYC).", "Our DFT code, RPA@r²SCAN dielectric matrix at one q-point with its ground state (18 atoms, 2 k-points, 972 empty bands, 150 eV screening cutoff): 26 s on 16 vCPUs (Intel Xeon).", "Our DFT code, DD-RSH-CAM single point (18 atoms, 54 k-points): 29 s on 16 vCPUs (AMD EPYC).", "Our DFT code, DD-RSH-CAM's screened stand-in single point with band energies (18 atoms, 54 k-points, bands at 1 k-point): 41 s on 16 vCPUs (AMD EPYC).", "Our DFT code, r²SCAN single point (18 atoms, 48 k-points): 8 s on 4 vCPUs (Intel Xeon 6975P-C).", "Our DFT code, HSE06 single point with band energies (18 atoms, 54 k-points, bands at 1 k-point): 34 s on 16 vCPUs (AMD EPYC).", "Our DFT code, r²SCAN single point with band energies (18 atoms, 108 k-points, bands at 4 k-points): 18 s on 4 vCPUs (AMD EPYC).", "Our DFT code, r²SCAN DFPT Γ-point phonons, permittivity and Born charges with their ground state (18 atoms, 72 k-points, further k-points of its own for the field's response): 83 s on 16 vCPUs (AMD EPYC).", "pydefect, finite-size charge corrections, 33 runs: 2 to 3 s each on 4 vCPUs, summing to 77 s.", "Its runs, timed or not, include those on the perfect crystal, and the semilocal search for the defect's structures."]}}